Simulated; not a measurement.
{"material": "amorphous Dy₀.₇Y₀.₃O₁.₅ on 3C-SiC", "family": "amorphous insulators on silicon, germanium and other cubic channels", "design": {"channel": "3C-SiC", "host": "Dy", "guest": "Y", "share": 0.3, "nitrogen": 0}, "what": "one cell of amorphous Dy₀.₇Y₀.₃O₁.₅", "formula": "Dy28Y12O60", "method": "Quenched from the melt with the learned potential PET-MAD, which also gave the vibrations, and relaxed with its cell in r²SCAN (our DFT code). The gap with vibrations is from one snapshot, so its difference from the gap at rest is noisy. A gap is at Γ. It passes over one filled level for every 20 anions, and up to as many empty ones that are spread over fewer than ten atoms. The optical permittivity is from r²SCAN in VASP.", "check_against_measurements": {"summary": "This method failed its check, against internal photoemission from one group on 12 channels and photoemission from seven groups on silicon. Between channels, a change in the insulator's conduction edge over the channel's valence edge was 0.68 eV off (root mean square), where 0.5 was allowed and predicting no change gives 0.70. A change of insulator was 0.69 eV off for electrons, against 0.64, and 0.87 for holes, against 0.92. Without silica, both were about twice as far off as predicting no change. Against internal photoemission, the conduction edges of insulators other than silica lay 0.5 eV too low on silicon, on average, and 0.5 eV too high on germanium. Barriers for holes were 0.7 eV too high on average, and Al₂O₃'s and HfO₂'s on silicon 0.9 to 2.3 eV too high. Nine of the alloy channels weren't compared, SiGe among them. The channel's gap, which the barrier for electrons subtracts, is unchecked, as are the density, the permittivity and the bonds.", "properties": {}}, "known_limit": "Where our DFT code holds a lanthanide's 4f shell in the core, it uses pslibrary's PAW files with an added f projector. That projector was set by agreement with VASP, so a repeat in VASP isn't wholly independent.", "caveats": ["The learned potential treated Dy as Y. DFT has Dy with its 4f shell in the core, so the edges leave out any 4f levels.", "By our own rule, a cell is partly crystallised if its cations' strongest Bragg peak is over half a perfect crystal's. Glassy ones have 0.15 to 0.4 of it, and some lie between.", "The hybrid's gaps of these glasses can miss those of real films by about 2 eV either way. Silica's is 9.9 eV against a measured 8.9 (Afanas'ev and Stesmans, 2000)."], "quench_ps": 13.8, "partly_crystallised": true, "density_g_cm3": 7.278, "optical_permittivity_zz": 3.792, "gap_ev": {"r2scan": 3.307, "hse06": 4.288, "dielectric_dependent_pbe0": 5.132, "dielectric_dependent_pbe0_with_vibrations": 5.084}, "cations": {"Dy": {"anions_around": 6.0, "median_bond_angstrom": 2.279}, "Y": {"anions_around": 5.917, "median_bond_angstrom": 2.288}}, "largest_force_left_ev_angstrom": 0.029, "structure_from_learned_potential": {"lattice_angstrom": [[11.443, 0.0, 0.0], [0.0, 11.443, 0.0], [0.0, 0.0, 11.443]], "sites_fractional": [["Dy", 0.2356, 0.5609, 0.4375], ["Dy", 0.6637, 0.5413, 0.6285], ["Dy", 0.6797, 0.0761, 0.6431], ["Y", 0.3602, 0.5798, 0.7049], ["Dy", 0.5796, 0.1116, 0.3084], ["O", 0.4358, 0.9611, 0.9093], ["O", 0.5141, 0.9405, 0.6792], ["Dy", 0.413, 0.8382, 0.236], ["O", 0.1137, 0.4686, 0.0075], ["O", 0.2021, 0.7052, 0.8071], ["O", 0.9524, 0.8947, 0.557], ["O", 0.2807, 0.6911, 0.5722], ["O", 0.3395, 0.4399, 0.5499], ["Dy", 0.3925, 0.0868, 0.7497], ["O", 0.8439, 0.1579, 0.589], ["O", 0.1245, 0.9642, 0.9942], ["O", 0.0112, 0.9595, 0.2437], ["O", 0.2364, 0.2037, 0.8162], ["Y", 0.4974, 0.6021, 0.0174], ["O", 0.0196, 0.2355, 0.1567], ["Y", 0.6879, 0.8636, 0.1531], ["O", 0.0632, 0.1839, 0.6552], ["Dy", 0.9759, 0.8465, 0.0691], ["O", 0.8253, 0.425, 0.6072], ["Dy", 0.2256, 0.5906, 0.1364], ["O", 0.7382, 0.2164, 0.7939], ["Dy", 0.0625, 0.5825, 0.8396], ["Dy", 0.5329, 0.8381, 0.5187], ["O", 0.8269, 0.9742, 0.066], ["O", 0.5422, 0.4942, 0.2094], ["O", 0.6452, 0.737, 0.0047], ["O", 0.5308, 0.2373, 0.1415], ["O", 0.6248, 0.4261, 0.4685], ["Y", 0.4848, 0.3013, 0.5348], ["O", 0.3536, 0.7318, 0.0723], ["Dy", 0.9513, 0.3526, 0.017], ["Dy", 0.7798, 0.2945, 0.4509], ["Y", 0.8071, 0.0969, 0.9231], ["O", 0.4476, 0.6961, 0.8433], ["O", 0.3267, 0.1757, 0.5855], ["Dy", 0.9003, 0.2876, 0.7207], ["O", 0.2877, 0.6996, 0.3036], ["O", 0.9069, 0.4555, 0.8517], ["O", 0.0984, 0.424, 0.5116], ["O", 0.4214, 0.2264, 0.3599], ["Dy", 0.288, 0.8329, 0.9113], ["Dy", 0.613, 0.5898, 0.3626], ["Dy", 0.3064, 0.0709, 0.426], ["O", 0.535, 0.1966, 0.6919], ["O", 0.1561, 0.1615, 0.361], ["Dy", 0.0654, 0.3253, 0.3302], ["O", 0.7144, 0.6828, 0.7594], ["O", 0.5843, 0.7681, 0.2997], ["Dy", 0.5804, 0.8346, 0.8348], ["O", 0.9927, 0.6714, 0.6711], ["O", 0.9334, 0.722, 0.9185], ["O", 0.7422, 0.9864, 0.3043], ["O", 0.2815, 0.216, 0.1], ["O", 0.2223, 0.4487, 0.2728], ["Dy", 0.1471, 0.8062, 0.6322], ["Dy", 0.924, 0.6024, 0.2455], ["Y", 0.4334, 0.106, 0.0465], ["O", 0.842, 0.7665, 0.2124], ["O", 0.5233, 0.4533, 0.7142], ["O", 0.7908, 0.2354, 0.0505], ["O", 0.7943, 0.6472, 0.4304], ["Dy", 0.8595, 0.12, 0.2153], ["Y", 0.137, 0.8269, 0.3233], ["Dy", 0.0125, 0.0777, 0.5036], ["Y", 0.5837, 0.3211, 0.8341], ["O", 0.6285, 0.1704, 0.4832], ["O", 0.2251, 0.9451, 0.751], ["O", 0.9298, 0.1916, 0.3789], ["O", 0.3601, 0.4711, 0.0481], ["O", 0.4611, 0.961, 0.3956], ["O", 0.9101, 0.4413, 0.3524], ["O", 0.2686, 0.961, 0.2411], ["O", 0.4404, 0.2299, 0.9056], ["O", 0.174, 0.9348, 0.4828], ["Dy", 0.6778, 0.3666, 0.1362], ["Dy", 0.1464, 0.0871, 0.1677], ["Dy", 0.2076, 0.3171, 0.6372], ["Y", 0.7824, 0.5985, 0.9355], ["O", 0.7513, 0.9496, 0.8012], ["O", 0.9677, 0.1935, 0.8877], ["O", 0.0552, 0.6657, 0.4033], ["O", 0.6312, 0.4683, 0.9609], ["O", 0.5313, 0.9785, 0.1538], ["O", 0.84, 0.4962, 0.1026], ["Dy", 0.8262, 0.8438, 0.4051], ["Dy", 0.9483, 0.5485, 0.5206], ["O", 0.5394, 0.6499, 0.5333], ["Dy", 0.1091, 0.0791, 0.823], ["Y", 0.8466, 0.8094, 0.7024], ["Y", 0.2643, 0.3462, 0.9417], ["Y", 0.39, 0.3485, 0.2149], ["O", 0.7146, 0.8752, 0.5571], ["O", 0.7232, 0.2441, 0.2756], ["O", 0.2217, 0.4546, 0.7776], ["O", 0.0734, 0.7054, 0.1573]]}, "structure_after_r2scan": {"lattice_angstrom": [[11.789, 0.018, 0.029], [0.018, 10.866, -0.009], [0.029, -0.009, 11.714]], "sites_fractional": [["Dy", 0.2321, 0.5589, 0.4361], ["Dy", 0.6678, 0.5476, 0.6195], ["Dy", 0.6785, 0.0777, 0.6449], ["Y", 0.3605, 0.582, 0.7004], ["Dy", 0.5792, 0.114, 0.3074], ["O", 0.4432, 0.9622, 0.9049], ["O", 0.5148, 0.9339, 0.6798], ["Dy", 0.4074, 0.8382, 0.2384], ["O", 0.1162, 0.4669, 0.0032], ["O", 0.2046, 0.706, 0.8035], ["O", 0.9504, 0.8974, 0.5513], ["O", 0.2752, 0.6938, 0.5691], ["O", 0.3359, 0.4418, 0.55], ["Dy", 0.3934, 0.0856, 0.7485], ["O", 0.8429, 0.1553, 0.5883], ["O", 0.1362, 0.9663, 0.9916], ["O", 0.0111, 0.9596, 0.2307], ["O", 0.237, 0.2028, 0.8165], ["Y", 0.4998, 0.6029, 0.0216], ["O", 0.0195, 0.2415, 0.1592], ["Y", 0.6853, 0.8525, 0.1618], ["O", 0.0606, 0.185, 0.6616], ["Dy", 0.9937, 0.855, 0.0556], ["O", 0.8255, 0.422, 0.6063], ["Dy", 0.2238, 0.5937, 0.1365], ["O", 0.7352, 0.215, 0.7979], ["Dy", 0.064, 0.5839, 0.8407], ["Dy", 0.5343, 0.8466, 0.5117], ["O", 0.8297, 0.9564, 0.0676], ["O", 0.5497, 0.5016, 0.2072], ["O", 0.6474, 0.7365, 0.0049], ["O", 0.5329, 0.2371, 0.1435], ["O", 0.6307, 0.428, 0.4646], ["Y", 0.4862, 0.307, 0.5347], ["O", 0.3521, 0.7362, 0.0734], ["Dy", 0.9529, 0.3458, 0.0116], ["Dy", 0.7786, 0.2913, 0.4508], ["Y", 0.8021, 0.0844, 0.9234], ["O", 0.4451, 0.6929, 0.8489], ["O", 0.328, 0.1752, 0.5861], ["Dy", 0.8951, 0.2837, 0.7231], ["O", 0.2771, 0.6996, 0.3], ["O", 0.9114, 0.4514, 0.8498], ["O", 0.0999, 0.4203, 0.5075], ["O", 0.4242, 0.2343, 0.3609], ["Dy", 0.3, 0.8284, 0.9071], ["Dy", 0.634, 0.595, 0.354], ["Dy", 0.303, 0.0773, 0.424], ["O", 0.5337, 0.199, 0.6891], ["O", 0.1549, 0.1669, 0.3556], ["Dy", 0.0603, 0.3303, 0.3301], ["O", 0.7115, 0.6776, 0.7656], ["O", 0.5692, 0.7703, 0.3045], ["Dy", 0.5844, 0.8305, 0.8322], ["O", 0.9987, 0.674, 0.6762], ["O", 0.9408, 0.7152, 0.9281], ["O", 0.7424, 0.9827, 0.2985], ["O", 0.2897, 0.2152, 0.0984], ["O", 0.2195, 0.4468, 0.27], ["Dy", 0.1475, 0.8096, 0.6349], ["Dy", 0.9287, 0.5943, 0.2347], ["Y", 0.439, 0.105, 0.0435], ["O", 0.7919, 0.7134, 0.2659], ["O", 0.522, 0.4585, 0.7044], ["O", 0.797, 0.2264, 0.0538], ["O", 0.7955, 0.672, 0.516], ["Dy", 0.8618, 0.1167, 0.2131], ["Y", 0.1315, 0.8315, 0.3241], ["Dy", 0.0131, 0.0829, 0.508], ["Y", 0.5807, 0.3263, 0.8271], ["O", 0.6276, 0.1673, 0.482], ["O", 0.2341, 0.9467, 0.7494], ["O", 0.9294, 0.1886, 0.3772], ["O", 0.3602, 0.4737, 0.0547], ["O", 0.4541, 0.9673, 0.3901], ["O", 0.8993, 0.4517, 0.3591], ["O", 0.2639, 0.9645, 0.2479], ["O", 0.4403, 0.235, 0.9029], ["O", 0.1679, 0.9409, 0.4837], ["Dy", 0.6806, 0.3641, 0.1312], ["Dy", 0.1518, 0.0949, 0.1668], ["Dy", 0.2077, 0.318, 0.6386], ["Y", 0.7838, 0.5972, 0.9305], ["O", 0.7487, 0.9427, 0.7931], ["O", 0.9606, 0.1767, 0.8873], ["O", 0.047, 0.665, 0.3981], ["O", 0.6325, 0.4655, 0.9613], ["O", 0.533, 0.9722, 0.1526], ["O", 0.8434, 0.491, 0.0952], ["Dy", 0.8248, 0.8484, 0.4142], ["Dy", 0.9501, 0.5516, 0.5261], ["O", 0.5448, 0.6527, 0.5212], ["Dy", 0.1114, 0.076, 0.8212], ["Y", 0.8369, 0.7994, 0.679], ["Y", 0.2696, 0.3494, 0.9406], ["Y", 0.394, 0.354, 0.2141], ["O", 0.709, 0.8966, 0.5487], ["O", 0.7251, 0.2456, 0.2745], ["O", 0.2293, 0.4552, 0.777], ["O", 0.0683, 0.7093, 0.1583]]}, "run_times": ["r²SCAN and HSE06 on the channel's crystal in our DFT code (8 atoms): 9 s on 16 vCPUs (AMD EPYC).", "melt, quench and vibrations of the glass with PET-MAD, 6 runs (100 atoms): 1,499 to 1,558 s each on 4 vCPUs (AMD EPYC).", "r²SCAN relaxation of the glass in our DFT code, 6 runs (100 atoms): 156 to 472 s each on 16 vCPUs (Intel Xeon).", "levels of the glass in our DFT code, once with HSE06 and twice with dielectric-dependent PBE0, 6 runs (100 atoms): 427 to 939 s each on 16 vCPUs (Intel Xeon).", "melt and quench of the insulator on the channel with PET-MAD, 10 runs (225 atoms): 623 to 1,046 s each on 16 vCPUs (AMD EPYC, Intel Xeon).", "r²SCAN relaxation of the stack in our DFT code, 10 runs (225 atoms): 120 to 270 s each on 16 vCPUs (AMD EPYC, Intel Xeon)."]}